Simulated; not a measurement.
{"formula": "CsHSO4", "space_group": "P2_1/m", "property": "refractive index and optical absorption", "method": {"name": "r²SCAN by independent particles, moved to HSE06's gap, without excitons, local fields, phonons or spin–orbit coupling", "program": "dft", "known_error": "In our tests on 54 crystals with direct gaps over 1.2 eV, it missed the refractive index measured below the gap by 3% on average, while Abbe numbers were about a quarter too high, and absorption near the edge was often only half the measured."}, "notes": ["The onsets share the error of HSE06's gap. In our tests on 19 crystals other than halides to which it gave over 6 eV, HSE06 missed the measured gap, mostly an edge of absorption, by 0.65 eV on average, and was usually too narrow.", "The remaining notes are on the crystal's structure and ground state.", "A real form can lie above another if it is made at high pressure or temperature. DFT can also misrank two forms, as r²SCAN puts rutile above anatase, and hcp Co above bcc.", "The gap in r²SCAN is typically 20 to 30% too narrow, by our tests."], "caution": "The crystal's structure or ground state is in some doubt; see the notes after the results.", "structure": {"cell": {"a": 5.513, "b": 5.812, "c": 7.211, "beta": 101.35}, "sites": [["Cs", "2e", 0.4881, 0.25, 0.286], ["H", "2a", 0, 0, 0], ["S", "2e", 0.0462, 0.25, 0.7615], ["O", "2e", 0.183, 0.25, 0.61], ["O", "2e", 0.7781, 0.25, 0.7048], ["O", "4f", 0.1269, 0.0406, 0.8862]], "relaxed_in": "r²SCAN", "starting_structure": "a calculated one from the Materials Project"}, "values": {"refractive_index_at_long_wavelengths": 1.55, "electronic_permittivity": 2.4, "refractive_index_at_589_nm": 1.56, "refractive_index_at_589_nm_by_polarisation": {"along b": 1.54, "at 49° from a": 1.54, "at 37° from c": 1.6}, "birefringence_at_long_wavelengths": 0.057, "birefringence_at_589_nm": 0.059, "abbe_number": 81, "onset_of_direct_absorption_at_1_per_μm_eV": 8.93, "onset_above_band_gap_eV": 1.36, "onset_of_direct_absorption_at_10_per_μm_eV": 9.32, "direct_absorption_at_589_nm_per_μm": 0, "efficiency_of_an_ideal_solar_cell_0.5_μm_thick_by_direct_absorption_percent": 0.0}, "ground_state": {"method": "r²SCAN", "program": "dft", "energy_above_hull_meV_per_atom": 11, "magnetic_order": "none"}, "notes_on_the_results": {"notes": ["Every transition is moved up by 1.08 eV, which makes the least direct gap 7.58 eV, as in HSE06. That is also its band gap.", "The transition across r²SCAN's least direct gap, at Γ, is forbidden or nearly so: its Kane energy 2|p|²/m is under 0.01 eV. The first transition at that point whose mean Kane energy is 1 eV or more lies 1.65 eV higher.", "Direct absorption that is under 1 per μm, but can still matter in a thick piece, begins at the least direct gap of 7.58 eV.", "The polarisations' onsets lie close together: their spread, from where one reaches 1 per μm to where all do, is 0.02 eV.", "Up to 15 eV, the mean ε₂, smoothed by 0.1 eV, has a peak of 3.2 at 11.6 eV.", "The remaining notes are on the crystal's structure and ground state.", "The crystal lies 11 meV per atom above another structure of this formula, one from the Materials Project in space group P2_1/c."]}, "run_times": {"this_property": ["HSE06 single point with band energies (14 atoms, 24 k-points, bands at 4 k-points): 11 s on 16 vCPUs (AMD EPYC).", "r²SCAN single point with independent-particle optics (14 atoms, 72 k-points, 36-point k-mesh for the optics, 90 bands, k·p interpolation between the k-points): 38 s on 4 vCPUs (AMD EPYC).", "r²SCAN single point with independent-particle optics (14 atoms, 72 k-points, 1 k-point for the optics, 32 empty bands): 16 s on 4 vCPUs (AMD EPYC).", "Together these used 6.5 vCPU-minutes."]}}